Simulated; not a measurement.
{"formula": "Y3MgPd12", "space_group": "P4/mmm", "property": "Bader charges", "method": {"name": "r²SCAN, with Bader's analysis of the density", "program": "our DFT code", "known_error": "In our tests on over 100 crystals, our DFT code's and VASP's mean charges of an element differed by 0.01 e in the median, and by about 0.3 e at most, in perchlorates, where our DFT code's match a calculation with all the electrons."}, "notes": ["Sites are numbered by element in the order of the structure's list, and are given only where an element's atoms differ by 0.05 e or more.", "A Bader charge is not an oxidation state: in a salt it's usually smaller, and in an alloy it also counts how the atoms share the space.", "Our own script averages the atoms' charges, and gives any maximum of the density on a bond between two like atoms of a non-metal or metalloid to those atoms.", "Electrons between the atoms, as in an electride, count as an atom's unless the density has a maximum there."], "values": {"mean_charges_e": {"Y": 1.74, "Mg": 1.61, "Pd": -0.57}, "charges_of_unlike_sites_e": {"Pd1": -0.57, "Pd2": -0.47, "Pd3": -0.57, "Pd4": -0.57, "Pd5": -0.59}, "mean_basin_volumes_Å3": {"Y": 13.1, "Mg": 5.5, "Pd": 18.5}}, "structure": {"cell": {"a": 4.078, "c": 16.061}, "sites": [["Y", "1a", 0, 0, 0], ["Y", "2g", 0, 0, 0.2569], ["Mg", "1b", 0, 0, 0.5], ["Pd", "1c", 0.5, 0.5, 0], ["Pd", "1d", 0.5, 0.5, 0.5], ["Pd", "2h", 0.5, 0.5, 0.2549], ["Pd", "4i", 0, 0.5, 0.1277], ["Pd", "4i", 0, 0.5, 0.3837]], "relaxed_in": "r²SCAN", "starting_structure": "a calculated one from the Alexandria database"}, "ground_state": {"method": "r²SCAN", "program": "our DFT code", "energy_above_hull_meV_per_atom": 11, "magnetic_order": "none"}, "run_times": {"this_property": ["Our DFT code, r²SCAN single point with Bader charges (16 atoms, 768 k-points): 13 s on 16 vCPUs (AMD EPYC)."]}}